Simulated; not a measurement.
{"material": "amorphous SiO₂/largely crystalline HfO₂ with an oxide layer of 50% Gd and 50% Ta", "family": "dipole layers between amorphous silica and largely crystalline hafnia", "design": {"dopant": "Gd", "codopant": "Ta", "share": 50}, "added_cations_1e14_per_cm2": {"Gd": 3.63, "Ta": 3.63}, "method": "Learned potentials made this structure. NEP89 quenched the two films, and PET-MAD relaxed them, and then, with every mass set to 25 u, melted the middle of the stack at 5000 K, held it at 3200 K for 4.5 ps, cooled it to 1400 K in 9 ps and then to 100 K, and relaxed it. r²SCAN in VASP at 420 eV (PAW, Γ point, dipole correction) then relaxed it for up to 12 steps, towards 0.12 eV/Å. Atoms tagged 0 stayed where the potentials put them, and those tagged 2 moved as one body. A threshold shift is the vacuum step of a blank, which is the same stack with a layer of HfO₂, less this stack's. The learned potential is poor for open 4f shells, so it melted Y in place of Gd, and only the DFT relaxation tells the two apart. There Gd is trivalent, with its 4f electrons held in the core, so their levels are left out of the gap. Our DFT code has no PAW file of Eu, Gd or Yb with 4f in the core, so VASP calculated these cells. The undoped ones are our DFT code's.", "check_against_measurements": "This method missed its check: for six elements, differences between mean shifts were 0.32 V off, where 0.25 was allowed and predicting no change gives 0.44. That supports a large change's direction, and not its size. The other quantities are unchecked. Measured with Gd alone, in other stacks: about −0.35 V from a cap of unknown dose, though +0.11 V without the gate's silicon overlayer (Caraveo-Frescas et al., Applied Physics Letters, 2012).", "limits": "There is no silicon channel, gate metal or fixed charge, and the layer was put at the interface by hand. The potentials have no explicit long-range electrostatics. PET-MAD's energies favour large dipoles more than r²SCAN's do, so it probably exaggerates differences between layers. The slab's free faces can set its gap. The melt's height is fixed by an assumed volume for each oxide, which the added thickness mostly repeats.", "note": "This is one small glass. Its step scatters from glass to glass by 0.6 to 1.2 V, depending on the layer, so only the mean of many is a prediction. A state's shares are of its weight inside VASP's PAW spheres, and another division would give other shares.", "zero_of_the_shifts": "The blank only adds HfO₂ to HfO₂, which should shift nothing, yet its vacuum step lies 0.26 ± 0.05 V from that of the stack with no layer, for an unknown cause. So the zero of these shifts is unsure by about that much, and those from the blank were mostly more negative than the measured ones. This layer's mean shift is negative from the blank and positive from the stack with no layer, so the calculation doesn't show which way it moves a threshold.", "threshold_shift_of_all_cells_V": {"mean": -0.164, "standard_error": 0.07, "cells": 128, "mean_from_the_stack_with_no_layer": 0.1}, "r2SCAN": {"vacuum_step_hafnia_less_silica_eV": -1.522, "slab_gap_eV": 3.928, "highest_filled_state_shares": {"O": 0.93, "Si": 0.0, "Hf": 0.06, "Ta": 0.01, "Gd": 0.0}, "lowest_empty_state_shares": {"O": 0.18, "Si": 0.01, "Hf": 0.08, "Ta": 0.71, "Gd": 0.03}, "threshold_shift_V": 0.227, "largest_force_left_eV_per_angstrom": 1.211, "dopants": {"Gd": {"effective_coordination_number": 5.65, "oxygen_bond_angstrom": 2.303, "share_of_its_oxygens_on_Si": 0.16, "share_of_its_oxygens_on_Hf": 0.58}, "Ta": {"effective_coordination_number": 5.07, "oxygen_bond_angstrom": 1.941, "share_of_its_oxygens_on_Si": 0.3, "share_of_its_oxygens_on_Hf": 0.4}}, "Si_O_Si_bridges": 43, "oxygens_on_one_Si": 10, "O_O_bonds": 0}, "structure_from_the_learned_potentials": {"cell_angstrom": [10.5, 10.5, 29.0], "elements": "O O Si O O O O Si O O O Si O O O Si O Si Si O O O O O O O Si O Si Si O O O Si O O Si O Si O Si O O O O Si O O Si O Si O O O O Si O O Si O O Si Si O O Si Si O Si Si O O O O Hf O O O O O O O O O Hf Hf O Hf Hf O O Hf O Hf O O O Hf O Hf Hf O O O O O O Hf Hf O O O Hf Hf O O Hf O Hf O O Hf O O O Hf O O O O Hf Hf O Hf O O O Hf O O O O Hf Hf O O Ta O O O O Ta Gd O Gd O O O O Gd O Gd O Ta O O O Ta", "tags": "100010011000011001001011001001101010111110011001111100111000010011110011221211122212221211122112112121212221221112121211222212211112221121112121111111111111111111111111", "positions_angstrom": [[6.301, 9.102, 9.676], [10.329, 9.98, 5.243], [3.38, 1.358, 5.946], [6.757, 5.049, 8.14], [3.562, 9.118, 9.906], [6.169, 8.656, 5.443], [4.841, 9.188, 7.625], [2.143, 9.336, 10.72], [10.196, 4.65, 16.023], [3.032, 5.545, 5.018], [8.821, 7.913, 5.319], [7.364, 7.682, 5.986], [7.902, 3.769, 6.171], [8.299, 7.442, 10.038], [2.761, 2.337, 9.87], [0.332, 0.782, 6.061], [10.494, 8.426, 7.351], [4.063, 2.124, 8.937], [10.331, 9.633, 8.44], [9.469, 2.91, 8.167], [9.144, 6.877, 14.577], [4.723, 3.605, 8.767], [5.478, 5.682, 10.334], [4.97, 0.836, 9.424], [10.488, 4.592, 6.463], [1.016, 7.548, 5.052], [9.955, 3.804, 9.473], [3.54, 8.05, 5.68], [9.413, 3.357, 6.606], [5.757, 5.873, 11.954], [10.141, 1.255, 12.933], [0.295, 0.471, 7.665], [10.196, 2.913, 10.817], [10.304, 8.426, 5.721], [4.936, 7.046, 12.607], [1.853, 0.997, 5.626], [0.054, 0.036, 13.914], [7.405, 5.978, 12.021], [2.796, 1.837, 11.404], [10.226, 3.766, 13.482], [0.182, 2.676, 12.348], [9.912, 2.078, 5.739], [6.963, 6.157, 5.683], [6.432, 3.28, 10.622], [0.783, 4.614, 8.94], [3.625, 4.202, 5.784], [1.872, 6.428, 7.183], [0.862, 9.376, 9.688], [7.671, 8.523, 9.036], [1.968, 8.289, 11.934], [5.944, 4.409, 9.452], [1.796, 2.695, 12.329], [3.558, 1.579, 7.553], [3.666, 2.724, 5.094], [3.17, 4.597, 16.771], [4.88, 9.709, 9.164], [2.326, 0.304, 11.426], [4.324, 0.111, 5.479], [2.386, 6.914, 5.7], [5.187, 4.408, 6.152], [7.48, 7.823, 7.586], [8.594, 6.156, 10.937], [4.714, 9.126, 6.024], [2.556, 3.998, 7.008], [9.966, 6.406, 11.778], [10.265, 3.319, 15.072], [5.675, 2.966, 12.072], [4.295, 2.128, 11.908], [6.7, 4.818, 6.529], [1.29, 4.928, 7.419], [8.835, 4.886, 9.954], [8.786, 9.71, 8.915], [6.441, 5.82, 23.918], [1.191, 8.574, 22.157], [2.961, 3.515, 18.573], [1.182, 5.847, 21.966], [4.339, 7.21, 18.021], [3.683, 6.681, 15.386], [6.318, 7.124, 16.385], [4.694, 8.576, 22.145], [4.693, 0.601, 21.96], [6.441, 0.57, 23.913], [9.983, 7.217, 20.096], [2.938, 5.822, 23.912], [9.943, 9.694, 22.455], [8.189, 1.857, 23.55], [2.967, 4.732, 20.242], [8.19, 7.106, 23.547], [1.269, 0.918, 19.873], [1.393, 7.016, 14.3], [8.384, 10.052, 17.947], [4.691, 1.859, 23.544], [4.689, 3.325, 22.155], [4.744, 0.856, 19.783], [6.492, 4.814, 20.407], [9.94, 8.259, 23.982], [1.064, 2.436, 15.414], [8.178, 0.78, 19.826], [6.438, 8.262, 23.969], [4.758, 6.125, 19.908], [4.69, 7.111, 23.539], [4.52, 2.252, 18.139], [6.438, 3.012, 23.979], [6.569, 10.03, 20.254], [1.186, 3.322, 22.154], [9.938, 5.817, 23.918], [8.196, 8.571, 22.157], [9.984, 8.63, 18.671], [9.936, 4.441, 22.447], [9.937, 3.01, 23.975], [6.467, 7.236, 19.745], [9.878, 4.664, 20.29], [8.124, 5.98, 19.833], [2.937, 4.442, 22.447], [9.755, 9.884, 20.288], [2.944, 8.261, 23.968], [2.906, 8.853, 18.462], [9.944, 0.569, 23.926], [10.007, 3.45, 18.662], [2.922, 9.99, 20.249], [2.938, 3.011, 23.974], [2.944, 9.694, 22.444], [8.196, 0.596, 21.969], [4.692, 5.846, 21.962], [1.276, 2.285, 18.216], [1.189, 1.858, 23.546], [2.945, 0.57, 23.911], [6.52, 2.015, 19.667], [2.915, 7.293, 20.026], [4.052, 1.619, 15.266], [6.379, 3.158, 17.906], [6.44, 4.443, 22.449], [8.187, 3.318, 22.155], [1.187, 7.108, 23.546], [9.96, 1.98, 20.06], [8.189, 4.596, 18.252], [8.188, 5.846, 21.966], [1.25, 6.177, 19.887], [6.522, 1.747, 16.41], [8.497, 2.066, 17.989], [1.186, 0.599, 21.966], [1.161, 7.453, 18.016], [6.447, 9.694, 22.444], [2.322, 0.859, 15.754], [4.827, 9.929, 13.938], [5.4, 4.437, 12.69], [5.673, 0.886, 14.606], [6.238, 4.536, 16.233], [1.057, 9.977, 18.474], [6.385, 2.001, 13.209], [9.974, 9.214, 13.19], [10.361, 7.388, 13.339], [6.451, 8.594, 18.067], [2.986, 2.002, 20.092], [8.114, 5.856, 16.255], [7.22, 10.306, 15.239], [1.661, 10.414, 14.149], [1.107, 4.818, 18.383], [2.776, 9.647, 16.586], [3.456, 8.139, 13.641], [8.898, 2.49, 15.406], [1.572, 5.957, 16.304], [4.978, 4.762, 18.416], [4.834, 5.872, 16.611], [4.705, 9.907, 18.396], [9.925, 0.093, 15.444], [8.53, 7.295, 17.989], [8.358, 0.883, 16.327]]}, "structure_after_r2SCAN": {"cell_angstrom": [10.5, 10.5, 29.0], "elements": "O O Si O O O O Si O O O Si O O O Si O Si Si O O O O O O O Si O Si Si O O O Si O O Si O Si O Si O O O O Si O O Si O Si O O O O Si O O Si O O Si Si O O Si Si O Si Si O O O O Hf O O O O O O O O O Hf Hf O Hf Hf O O Hf O Hf O O O Hf O Hf Hf O O O O O O Hf Hf O O O Hf Hf O O Hf O Hf O O Hf O O O Hf O O O O Hf Hf O Hf O O O Hf O O O O Hf Hf O O Ta O O O O Ta Gd O Gd O O O O Gd O Gd O Ta O O O Ta", "tags": "100010011000011001001011001001101010111110011001111100111000010011110011221211122212221211122112112121212221221112121211222212211112221121112121111111111111111111111111", "positions_angstrom": [[6.324, 9.1, 9.676], [10.329, 9.98, 5.243], [3.38, 1.358, 5.946], [6.757, 5.049, 8.14], [3.594, 9.152, 9.882], [6.169, 8.656, 5.443], [4.841, 9.188, 7.625], [2.177, 9.406, 10.653], [10.57, 4.741, 16.045], [3.032, 5.545, 5.018], [8.821, 7.913, 5.319], [7.364, 7.682, 5.986], [7.902, 3.769, 6.171], [8.338, 7.451, 10.009], [2.794, 2.275, 9.865], [0.332, 0.782, 6.061], [10.494, 8.426, 7.351], [4.094, 2.118, 8.923], [10.331, 9.633, 8.44], [9.469, 2.91, 8.167], [9.714, 7.041, 14.371], [4.723, 3.605, 8.767], [5.505, 5.752, 10.281], [5.029, 0.846, 9.393], [10.488, 4.592, 6.463], [1.016, 7.548, 5.052], [9.973, 3.824, 9.448], [3.54, 8.05, 5.68], [9.413, 3.357, 6.606], [5.83, 5.992, 11.883], [10.238, 1.406, 12.869], [0.295, 0.471, 7.665], [10.3, 2.984, 10.791], [10.304, 8.426, 5.721], [5.101, 7.269, 12.448], [1.853, 0.997, 5.626], [0.1, 0.132, 13.796], [7.486, 5.994, 11.981], [2.908, 1.844, 11.412], [10.518, 3.987, 13.399], [0.323, 2.807, 12.306], [9.912, 2.078, 5.739], [6.963, 6.157, 5.683], [6.47, 3.37, 10.632], [0.798, 4.64, 8.936], [3.625, 4.202, 5.784], [1.872, 6.428, 7.183], [0.883, 9.455, 9.676], [7.688, 8.523, 9.028], [1.939, 8.309, 11.818], [5.942, 4.442, 9.439], [1.931, 2.729, 12.308], [3.558, 1.579, 7.553], [3.666, 2.724, 5.094], [3.563, 4.989, 16.561], [4.926, 9.722, 9.148], [2.475, 0.288, 11.494], [4.324, 0.111, 5.479], [2.386, 6.914, 5.7], [5.187, 4.408, 6.152], [7.48, 7.823, 7.586], [8.673, 6.167, 10.894], [4.714, 9.126, 6.024], [2.556, 3.998, 7.008], [10.114, 6.411, 11.61], [10.532, 3.493, 14.971], [5.73, 3.109, 12.098], [4.397, 2.213, 11.892], [6.7, 4.818, 6.529], [1.29, 4.928, 7.419], [8.838, 4.887, 9.912], [8.79, 9.721, 8.907], [6.88, 6.396, 23.615], [1.63, 9.15, 21.854], [3.356, 4.0, 18.375], [1.622, 6.422, 21.663], [4.773, 7.696, 17.743], [4.028, 6.994, 15.151], [6.694, 7.506, 16.039], [5.134, 9.152, 21.842], [5.133, 1.177, 21.657], [6.881, 1.146, 23.61], [10.367, 7.79, 19.82], [3.378, 6.398, 23.608], [10.383, 10.27, 22.152], [8.629, 2.433, 23.247], [3.406, 5.272, 19.982], [8.629, 7.682, 23.244], [1.652, 1.424, 19.56], [1.783, 7.076, 13.986], [8.768, 10.548, 17.83], [5.13, 2.435, 23.241], [5.129, 3.901, 21.852], [5.164, 1.375, 19.521], [6.924, 5.382, 20.126], [10.38, 8.835, 23.679], [1.194, 2.45, 15.314], [8.605, 1.327, 19.576], [6.878, 8.837, 23.666], [5.217, 6.657, 19.624], [5.13, 7.687, 23.236], [4.969, 2.809, 18.023], [6.878, 3.587, 23.676], [6.963, 10.589, 20.001], [1.626, 3.898, 21.851], [10.377, 6.393, 23.615], [8.636, 9.147, 21.854], [10.413, 9.15, 18.366], [10.376, 5.017, 22.144], [10.377, 3.585, 23.672], [6.906, 7.764, 19.361], [10.315, 5.235, 20.004], [8.56, 6.547, 19.546], [3.377, 5.018, 22.144], [10.371, 10.467, 19.95], [3.384, 8.836, 23.665], [3.378, 9.256, 18.212], [10.384, 1.144, 23.623], [10.422, 3.997, 18.37], [3.258, 10.495, 19.938], [3.378, 3.586, 23.671], [3.383, 10.269, 22.14], [8.636, 1.171, 21.666], [5.131, 6.422, 21.659], [1.677, 2.85, 18.02], [1.628, 2.433, 23.243], [3.385, 1.145, 23.608], [6.969, 2.538, 19.469], [3.37, 7.803, 19.755], [4.075, 1.634, 15.479], [6.79, 3.681, 17.736], [6.88, 5.018, 22.146], [8.627, 3.894, 21.852], [1.627, 7.684, 23.243], [10.358, 2.529, 19.777], [8.574, 5.113, 18.035], [8.628, 6.421, 21.662], [1.653, 6.729, 19.628], [6.81, 2.237, 16.298], [8.889, 2.565, 17.739], [1.626, 1.175, 21.662], [1.566, 8.012, 17.875], [6.887, 10.27, 22.141], [2.308, 0.798, 15.851], [5.034, 10.231, 13.739], [5.394, 4.597, 12.657], [5.714, 1.12, 14.685], [6.618, 4.921, 15.991], [1.556, 10.668, 17.856], [6.438, 2.245, 13.292], [10.115, 9.332, 12.965], [10.795, 7.551, 12.958], [6.84, 9.111, 17.578], [3.372, 2.487, 19.855], [8.496, 6.231, 15.962], [7.114, 10.495, 15.554], [1.676, 10.434, 14.168], [1.527, 5.356, 18.177], [3.233, 9.526, 16.178], [3.671, 8.449, 13.517], [9.082, 2.764, 15.116], [1.92, 6.385, 16.143], [5.42, 5.289, 18.169], [5.226, 6.25, 16.357], [5.068, 10.437, 18.104], [9.851, 0.218, 15.256], [9.008, 7.817, 17.645], [8.497, 1.306, 16.194]]}, "run_times": ["melt and quench of 2 cells with the learned potential PET-MAD, 64 runs (168 atoms): 2,312 to 5,656 s each on 4 vCPUs (AMD EPYC, Intel Xeon).", "r²SCAN relaxation in VASP, 128 runs (168 atoms): 1,260 to 5,704 s each on 16 vCPUs (AMD EPYC, Intel Xeon).", "HSE06 single point in VASP, 4 runs (168 atoms): 2,047 to 4,325 s each on 16 vCPUs (AMD EPYC)."]}